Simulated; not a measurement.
{"formula": "RaFe2(PO4)2", "space_group": "P-1", "property": "Bader charges", "method": {"name": "r²SCAN+U (U = 2.5 eV on Fe), with Bader's analysis of the density", "program": "our DFT code", "known_error": "In our tests on over 100 crystals, our DFT code's and VASP's mean charges of an element differed by 0.01 e in the median, and by about 0.3 e at most, in perchlorates, where our DFT code's match a calculation with all the electrons."}, "notes": ["A Bader charge is not an oxidation state: in a salt it's usually smaller, and in an alloy it also counts how the atoms share the space.", "Our own script averages the atoms' charges, and gives any maximum of the density on a bond between two like atoms of a non-metal or metalloid to those atoms.", "The values leave out spin–orbit coupling.", "The remaining notes are on the crystal's structure and ground state.", "The crystal's structure is within 0.1 Å of space group R-3.", "Nearly all the compounds of Ra from which the hull is built are copies of like elements' compounds, so a missing competing phase is likelier than usual.", "In our tests on oxides, the gap in r²SCAN with a U missed measured ones by 0.5 eV on average, and was about as often too wide as too narrow.", "r²SCAN+U can choose the wrong magnetic order, or give one to a crystal that really has none."], "structure": {"cell": {"a": 4.891, "b": 4.925, "c": 8.508, "alpha": 89.74, "beta": 106.78, "gamma": 120.04}, "sites": [["Ra", "1a", 0, 0, 0], ["Fe", "2i", 0.3366, 0.1679, 0.5089], ["P", "2i", 0.1463, 0.5746, 0.7201], ["O", "2i", 0.0925, 0.8482, 0.6567], ["O", "2i", 0.191, 0.7493, 0.3432], ["O", "2i", 0.2728, 0.6373, 0.909], ["O", "2i", 0.4098, 0.567, 0.6559]], "relaxed_in": "r²SCAN+U (U = 2.5 eV on Fe)", "starting_structure": "a guess, made by putting other elements into another crystal's structure, with its cell estimated from like compounds, by learned potentials and a fit to DFT's volumes"}, "values": {"mean_charges_e": {"Ra": 1.74, "Fe": 1.51, "P": 3.85, "O": -1.56}, "mean_basin_volumes_Å3": {"Ra": 28.1, "Fe": 9.1, "P": 2.8, "O": 14.4}}, "ground_state": {"method": "r²SCAN+U", "program": "our DFT code", "energy_above_hull_meV_per_atom": 0, "magnetic_order": "antiferromagnetic"}, "run_times": {"this_property": ["Our DFT code, r²SCAN+U single point with Bader charges (26 atoms, 128 k-points, spin-polarised): 86 s on 16 vCPUs (Intel Xeon)."]}}